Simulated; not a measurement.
{"formula": "HgCdTe2", "space_group": "I-42d", "property": "lattice thermal conductivity", "of": {"temperature_K": 300}, "method": {"name": "the phonons' Boltzmann equation with three-phonon, four-phonon and isotope scattering, and wave-like tunnelling between branches, on forces from r²SCAN+rVV10", "program": "The DFT code, phono3py 4.13 and FourPhonon 1.3, with our own scripts for the force constants", "known_error": "In our test of r²SCAN near 300 K on 7 crystals with such strongly damped phonons, it was typically a factor of 1.4 from the measured value, and mostly too low."}, "notes": ["Hg and Cd are ordered here on sites with like surroundings, over which a real sample may mix them at random. The conductivity is the ordered model's. Scattering by disorder is left out, so the disordered alloy's may be several times lower, above all where it mixes unlike masses.", "The conductivity is a mean over directions, for the perfect lattice as it is at 0 K, whether or not that survives to this temperature.", "The force constants were fitted to the forces in 140 randomly displaced supercells, with Born charges found by perturbation theory with r²SCAN.", "The strongest bonds set the cubic forces' share, which says little of a loosely held atom.", "The carriers' medians are weighted by the heat that each mode carries, and that of the free path needn't be the product of the other two. These medians follow whichever modes still carry the heat, so more scattering can raise them.", "Branches are counted from the lowest at each wavevector.", "The phonons' mesh has 1,210 wavevectors, and a listed mode's share of the heat is that of all its equivalent wavevectors together. The modes nearest Γ also stand for the longer waves that the mesh misses, so their shares, and those of the lowest frequencies, depend on the mesh. The four-phonon rates are sampled at random, so the lifetime and share of a mode that is scattered mostly that way can be far off.", "Tunnelling between branches is in the conductivity, and is left out of the shares of the heat and of the medians.", "The grains' walls are taken to scatter every phonon.", "Wavevectors q are in the reciprocal axes of the conventional cell.", "The values leave out spin–orbit coupling.", "The remaining notes are on the crystal's structure and ground state.", "The ground state's two gaps alone don't show whether spin–orbit coupling has inverted the bands.", "With spin–orbit coupling a gap in r²SCAN+rVV10 is usually too narrow, unless the bands are inverted, so it needn't be nearer the real one than the gap without."], "caution": "Some of these results are doubtful; see the notes after them.", "structure": {"cell": {"a": 6.517, "c": 13.057}, "sites": [["Hg", "4a", 0, 0, 0], ["Cd", "4b", 0, 0, 0.5], ["Te", "8d", 0.251, 0.25, 0.125]], "relaxed_in": "r²SCAN+rVV10", "starting_structure": "a calculated one from the Open Quantum Materials Database"}, "values": {"conductivity_W_per_m_K": 0.66, "conductivity_by_axis_W_per_m_K": {"a": 0.65, "b": 0.65, "c": 0.69}, "isotopically_pure_conductivity_W_per_m_K": 0.67, "conductivity_in_100_nm_grains_W_per_m_K": 0.5, "frequency_below_which_heat_is_carried_in_100_nm_grains_cm-1": {"50%": 31, "90%": 81}, "percent_of_heat_by_the_lowest_three_branches_in_100_nm_grains": 40, "lattice_thermal_diffusivity_mm2_per_s": 0.57, "isochoric_heat_capacity_MJ_per_m3_K": 1.17, "heat_carriers": {"median_free_path_nm": 10, "median_speed_km_per_s": 1.4, "median_lifetime_ps": 11, "percent_of_heat_capacity_that_carries_half_the_heat": 0.91}, "frequency_below_which_heat_is_carried_cm-1": {"50%": 17, "90%": 76}, "percent_of_heat_by_frequency_cm-1": {"0 to 10": 27, "10 to 20": 27, "20 to 30": 8, "30 to 40": 6, "40 to 50": 5, "50 to 60": 8, "60 to 70": 6, "70 to 80": 4, "80 to 90": 5, "over 90": 3}, "percent_of_heat_by_branch": {"1": 29, "2": 22, "3": 5, "4": 3, "5": 3, "6": 2, "7 to 24": 36}, "modes_that_carry_the_most_heat": [{"branch": 1, "at": "q = (1/11, 0, 0)", "equivalent_wavevectors": 4, "frequency_cm-1": 7, "speed_km_per_s": 1.4, "lifetime_ps": 230, "percent_of_heat": 7.1}, {"branch": 2, "at": "q = (1/11, 0, 0)", "equivalent_wavevectors": 4, "frequency_cm-1": 7, "speed_km_per_s": 1.5, "lifetime_ps": 130, "percent_of_heat": 4.4}, {"branch": 1, "at": "q = (0, 0, 1/5)", "equivalent_wavevectors": 2, "frequency_cm-1": 8, "speed_km_per_s": 1.5, "lifetime_ps": 190, "percent_of_heat": 3.6}, {"branch": 2, "at": "q = (0, 0, 1/5)", "equivalent_wavevectors": 2, "frequency_cm-1": 8, "speed_km_per_s": 1.5, "lifetime_ps": 190, "percent_of_heat": 3.6}, {"branch": 2, "at": "q = (1/11, 0, 1/5)", "equivalent_wavevectors": 8, "frequency_cm-1": 12, "speed_km_per_s": 1.6, "lifetime_ps": 46, "percent_of_heat": 3.1}, {"branch": 1, "at": "q = (1/11, 0, 1/5)", "equivalent_wavevectors": 8, "frequency_cm-1": 7, "speed_km_per_s": 0.99, "lifetime_ps": 100, "percent_of_heat": 2.9}, {"branch": 3, "at": "q = (0, 0, 1/5)", "equivalent_wavevectors": 2, "frequency_cm-1": 14, "speed_km_per_s": 2.7, "lifetime_ps": 34, "percent_of_heat": 2.2}, {"branch": 1, "at": "q = (2/11, 1/11, 1/5)", "equivalent_wavevectors": 16, "frequency_cm-1": 14, "speed_km_per_s": 1.3, "lifetime_ps": 31, "percent_of_heat": 2.1}], "heat_capacity_weighted_anharmonic_linewidth_percent_of_frequency": 5.8, "that_linewidth_without_four_phonon_scattering_percent": 3.4, "cubic_forces_at_classical_thermal_displacements_percent_of_harmonic": 26, "four_phonon_percent_of_heat_carrying_phonons_scattering": 41, "tunnelling_percent_of_conductivity": 15}, "ground_state": {"method": "r²SCAN+rVV10", "program": "dft", "energy_above_hull_meV_per_atom": 5, "magnetic_order": "none"}, "notes_on_the_results": {"notes": ["The conductivity would be 118% higher without four-phonon scattering, and 1% lower in the relaxation-time approximation. The rise without four-phonon scattering is more than those collisions' share suggests, partly since it rests on modes with little other scattering, which are sampled coarsely.", "Our own correction for the longest sound waves, which phono3py's mesh samples poorly, gives 12% of the conductivity.", "Tunnelling isn't calculated again for the mean values without four-phonon scattering, with one isotope of each element and in grains, but is held at 0.10 W/(m K).", "By the fitted force constants, the lowest optical mode at Γ is 18 cm⁻¹, moving the atoms mostly perpendicular to c, with 63% of its kinetic energy on Hg, 25% on Te and 12% on Cd; and the lowest mode of the waves that double the cell, at the zone-boundary point q = (0, 0, 1), is 15 cm⁻¹, moving the atoms mostly perpendicular to c, with 75% of its kinetic energy on Hg and 23% on Te. Under 40 cm⁻¹ the fit can be off by tens of cm⁻¹, and can hide a weak instability.", "At 300 K its phonons are strongly damped. Heat then also shifts their frequencies, which is left out, and can change the value by a third or more.", "A separate calculation of its harmonic spectrum, by frozen waves, found no imaginary mode at its own wavevectors.", "The remaining notes are on the crystal's structure and ground state.", "In r²SCAN+rVV10, a gap as narrow as this crystal's is often half the real one, or less."]}, "run_times": {"this_property": ["Drawing of randomly displaced supercells: 1 s on 4 vCPUs (Intel Xeon).", "r²SCAN+rVV10 single point, 144 runs: from 13 s (24 atoms, 16 k-points) to 1.8 min (24 atoms, 75 k-points) on 16 vCPUs, summing to 66 min.", "r²SCAN DFPT permittivity and Born charges with their ground state (8 atoms, 147 k-points, further k-points of its own for the field's response): 61 s on 16 vCPUs (AMD EPYC).", "phono3py and FourPhonon, phonon Boltzmann transport with three-phonon scattering and randomly sampled four-phonon processes, after a fit of force constants to given forces (8 atoms, 1,210 three-phonon q-points): 2.8 min on 16 vCPUs (Intel Xeon).", "Together these used 19 vCPU-hours."]}}